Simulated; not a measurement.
{"formula": "ThH2Se", "space_group": "Pmmn", "property": "Bader charges", "method": {"name": "r²SCAN, with Bader's analysis of the density", "program": "our DFT code", "known_error": "In our tests on over 100 crystals, our DFT code's and VASP's mean charges of an element differed by 0.01 e in the median, and by about 0.3 e at most, in perchlorates, where our DFT code's match a calculation with all the electrons."}, "notes": ["A Bader charge is not an oxidation state: in a salt it's usually smaller, and in an alloy it also counts how the atoms share the space.", "Our own script averages the atoms' charges, and gives any maximum of the density on a bond between two like atoms of a non-metal or metalloid to those atoms.", "The values leave out spin–orbit coupling.", "The remaining notes are on the crystal's structure and ground state.", "The gap in r²SCAN is typically 20 to 30% too narrow, by our tests."], "structure": {"origin_choice": 2, "cell": {"a": 3.927, "b": 5.888, "c": 5.15}, "sites": [["Th", "2a", 0.25, 0.25, 0.1698], ["H", "4e", 0.25, 0.5529, 0.892], ["Se", "2b", 0.25, 0.75, 0.3793]], "relaxed_in": "r²SCAN", "starting_structure": "a calculated one from the Alexandria database"}, "values": {"mean_charges_e": {"Th": 2.28, "H": -0.59, "Se": -1.1}, "mean_basin_volumes_Å3": {"Th": 19.7, "H": 6.4, "Se": 27.0}}, "ground_state": {"method": "r²SCAN", "program": "our DFT code", "energy_above_hull_meV_per_atom": 0, "magnetic_order": "none"}, "run_times": {"this_property": ["Our DFT code, r²SCAN single point with Bader charges (8 atoms, 336 k-points): 16 s on 4 vCPUs (Intel Xeon)."]}}